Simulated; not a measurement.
{"formula": "Sr3Al3TaSi2O14", "space_group": "P321", "property": "infrared spectrum", "method": {"name": "r²SCAN, from the harmonic vibrations at Γ and the Born charges", "program": "dft", "known_error": "In our tests of r²SCAN on 200 measured infrared and Raman lines of 41 crystals, half of the frequencies were within 1.6% and nine in ten within 7%, soft ones worst, but no intensity was compared with a measurement."}, "notes": ["By symmetry, the optical modes are 10A1, seen in Raman spectra alone; 12A2, seen in infrared spectra alone; and 22E, seen in both Raman and infrared spectra.", "Only a few kinds of bond are examined in naming a mode's motion, so it may also stretch others.", "The lines are at their harmonic, transverse frequencies. Stability away from Γ wasn't calculated. Intensities are areas, averaged over directions and for a mole of the formula as it's written. A relative one has the largest as 100, and is null where symmetry forbids the line. Brackets give the direction of the field that is absorbed. Only the main shares of the kinetic energy are given.", "The values leave out spin–orbit coupling.", "The remaining notes are on the crystal's structure and ground state.", "In a wide-gap oxide of Ti, V, Nb, Ta, Mo or W, the gap in r²SCAN is typically 0 to 15% below the measured edge of absorption, by our tests."], "caution": "Some of these results are doubtful; see the notes after them.", "structure": {"cell": {"a": 8.234, "c": 5.006}, "sites": [["Sr", "3e", 0.4263, 0, 0], ["Al", "3f", 0.742, 0, 0.5], ["Ta", "1a", 0, 0, 0], ["Si", "2d", "1/3", "2/3", 0.4711], ["O", "2d", "1/3", "2/3", 0.79], ["O", "6g", 0.1032, 0.2231, 0.7638], ["O", "6g", 0.1651, 0.694, 0.3415]], "relaxed_in": "r²SCAN", "starting_structure": "a calculated one from the Materials Cloud three-dimensional crystals database, as copied in the data set Massive Atomic Diversity"}, "values": {"infrared_active_lines": 34, "strongest_line_cm-1": 732, "its_intensity_km_per_mol": 2506, "total_intensity_km_per_mol": 17145, "highest_polar_longitudinal_frequency_cm-1": 1050, "lines": [{"frequency_cm-1": 76, "symmetry": "A2 (∥ c)", "relative_intensity": 4, "raman_active": false, "kinetic_energy": "O 75%, Sr 17%"}, {"frequency_cm-1": 104, "symmetry": "A2 (∥ c)", "relative_intensity": 3, "raman_active": false, "kinetic_energy": "Ta 35%, Sr 32%, O 30%"}, {"frequency_cm-1": 104, "symmetry": "E (⊥ c)", "relative_intensity": 1, "raman_active": true, "kinetic_energy": "Sr 75%, Ta 19%"}, {"frequency_cm-1": 123, "symmetry": "E (⊥ c)", "relative_intensity": 0, "raman_active": true, "kinetic_energy": "Sr 96%"}, {"frequency_cm-1": 133, "symmetry": "A1", "relative_intensity": null, "raman_active": true, "kinetic_energy": "Sr 92%"}, {"frequency_cm-1": 143, "symmetry": "E (⊥ c)", "relative_intensity": 18, "raman_active": true, "kinetic_energy": "O 47%, Sr 25%, Al 16%"}, {"frequency_cm-1": 154, "symmetry": "A2 (∥ c)", "relative_intensity": 1, "raman_active": false, "kinetic_energy": "Sr 86%"}, {"frequency_cm-1": 165, "symmetry": "E (⊥ c)", "relative_intensity": 6, "raman_active": true, "kinetic_energy": "Sr 36%, O 27%, Ta 17%"}, {"frequency_cm-1": 175, "symmetry": "E (⊥ c)", "relative_intensity": 0, "raman_active": true, "kinetic_energy": "O 55%"}, {"frequency_cm-1": 184, "symmetry": "A2 (∥ c)", "relative_intensity": 12, "raman_active": false, "kinetic_energy": "O 70%, Ta 16%"}, {"frequency_cm-1": 203, "symmetry": "E (⊥ c)", "relative_intensity": 24, "raman_active": true, "kinetic_energy": "O 71%"}, {"frequency_cm-1": 218, "symmetry": "E (⊥ c)", "relative_intensity": 10, "raman_active": true, "kinetic_energy": "O 80%"}, {"frequency_cm-1": 223, "symmetry": "A1", "relative_intensity": null, "raman_active": true, "kinetic_energy": "O 68%, Si 29%"}, {"frequency_cm-1": 235, "symmetry": "A1", "relative_intensity": null, "raman_active": true, "kinetic_energy": "O 73%, Al 15%"}, {"frequency_cm-1": 263, "symmetry": "A2 (∥ c)", "relative_intensity": 27, "raman_active": false, "kinetic_energy": "O 58%, Sr 18%"}, {"frequency_cm-1": 270, "symmetry": "A1", "relative_intensity": null, "raman_active": true, "kinetic_energy": "O 93%"}, {"frequency_cm-1": 296, "symmetry": "E (⊥ c)", "relative_intensity": 11, "raman_active": true, "kinetic_energy": "O 74%, Al 18%"}, {"frequency_cm-1": 313, "symmetry": "E (⊥ c)", "relative_intensity": 9, "raman_active": true, "kinetic_energy": "O 90%"}, {"frequency_cm-1": 325, "symmetry": "E (⊥ c)", "relative_intensity": 3, "raman_active": true, "kinetic_energy": "O 63%, Al 34%"}, {"frequency_cm-1": 331, "symmetry": "A2 (∥ c)", "relative_intensity": 3, "raman_active": false, "kinetic_energy": "O 55%, Al 34%"}, {"frequency_cm-1": 354, "symmetry": "E (⊥ c)", "relative_intensity": 0, "raman_active": true, "kinetic_energy": "O 65%, Al 32%"}, {"frequency_cm-1": 378, "symmetry": "E (⊥ c)", "relative_intensity": 7, "raman_active": true, "kinetic_energy": "O 77%, Al 18%"}, {"frequency_cm-1": 385, "symmetry": "A2 (∥ c)", "relative_intensity": 0, "raman_active": false, "kinetic_energy": "Al 56%, O 25%"}, {"frequency_cm-1": 441, "symmetry": "E (⊥ c)", "relative_intensity": 54, "raman_active": true, "kinetic_energy": "O 93%"}, {"frequency_cm-1": 461, "symmetry": "E (⊥ c)", "relative_intensity": 50, "raman_active": true, "kinetic_energy": "O 81%"}, {"frequency_cm-1": 461, "symmetry": "A1", "relative_intensity": null, "raman_active": true, "kinetic_energy": "O 50%, Al 45%"}, {"frequency_cm-1": 487, "symmetry": "E (⊥ c)", "relative_intensity": 0, "raman_active": true, "kinetic_energy": "O 85%"}, {"frequency_cm-1": 544, "symmetry": "A2 (∥ c)", "relative_intensity": 21, "raman_active": false, "kinetic_energy": "O 80%"}, {"frequency_cm-1": 557, "symmetry": "A1", "relative_intensity": null, "raman_active": true, "kinetic_energy": "O 97%"}, {"frequency_cm-1": 574, "symmetry": "E (⊥ c)", "relative_intensity": 27, "raman_active": true, "kinetic_energy": "O 72%, Al 21%"}, {"frequency_cm-1": 612, "symmetry": "E (⊥ c)", "relative_intensity": 3, "raman_active": true, "kinetic_energy": "O 54%, Al 23%, Si 22%"}, {"frequency_cm-1": 626, "symmetry": "A1", "relative_intensity": null, "raman_active": true, "kinetic_energy": "O 71%, Si 15%"}, {"frequency_cm-1": 646, "symmetry": "A2 (∥ c)", "relative_intensity": 18, "raman_active": false, "kinetic_energy": "O 71%, Al 17%"}, {"frequency_cm-1": 668, "symmetry": "E (⊥ c)", "relative_intensity": 15, "raman_active": true, "kinetic_energy": "O 47%, Al 32%, Si 20%"}, {"frequency_cm-1": 720, "symmetry": "E (⊥ c)", "relative_intensity": 76, "raman_active": true, "kinetic_energy": "O 82%, Al 18%"}, {"frequency_cm-1": 732, "symmetry": "A2 (∥ c)", "relative_intensity": 100, "raman_active": false, "kinetic_energy": "O 54%, Al 46%"}, {"frequency_cm-1": 782, "symmetry": "E (⊥ c)", "relative_intensity": 8, "raman_active": true, "kinetic_energy": "O 66%, Al 33%"}, {"frequency_cm-1": 849, "symmetry": "A1", "relative_intensity": null, "raman_active": true, "kinetic_energy": "O 95%"}, {"frequency_cm-1": 905, "symmetry": "E (⊥ c)", "relative_intensity": 84, "raman_active": true, "kinetic_energy": "O 67%, Si 32%", "motion": "stretches Si–O"}, {"frequency_cm-1": 927, "symmetry": "A1", "relative_intensity": null, "raman_active": true, "kinetic_energy": "O 90%", "motion": "stretches Si–O"}, {"frequency_cm-1": 928, "symmetry": "A2 (∥ c)", "relative_intensity": 12, "raman_active": false, "kinetic_energy": "O 89%", "motion": "stretches Si–O"}, {"frequency_cm-1": 956, "symmetry": "E (⊥ c)", "relative_intensity": 31, "raman_active": true, "kinetic_energy": "O 68%, Si 32%", "motion": "stretches Si–O"}, {"frequency_cm-1": 994, "symmetry": "A2 (∥ c)", "relative_intensity": 45, "raman_active": false, "kinetic_energy": "O 58%, Si 41%", "motion": "stretches Si–O"}, {"frequency_cm-1": 1001, "symmetry": "A1", "relative_intensity": null, "raman_active": true, "kinetic_energy": "O 60%, Si 40%", "motion": "stretches Si–O"}]}, "ground_state": {"method": "r²SCAN", "program": "dft", "energy_above_hull_meV_per_atom": 0, "magnetic_order": "none"}, "notes_on_the_results": {"notes": ["The second strongest line, at 905 cm⁻¹, is 84% as strong as the strongest, so a small error could make them change places.", "The Born charges, as means over directions and each element's atoms, are 2.50 for Sr, 2.88 for Al, 5.67 for Ta, 3.07 for Si and −1.99 for O. A line's dipole needn't follow from the mean Born charges, since their principal values run from −3.31 to −1.34 for O."]}, "run_times": {"this_property": ["r²SCAN DFPT Γ-point phonons, permittivity and Born charges with their ground state (23 atoms, 36 k-points, further k-points of its own for the field's response): 54 s on 16 vCPUs (AMD EPYC)."]}}